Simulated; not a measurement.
{"material": "amorphous SiO₂/largely crystalline HfO₂ with an oxide layer of 75% Ta and 25% Gd", "family": "dipole layers between amorphous silica and largely crystalline hafnia", "design": {"dopant": "Gd", "codopant": "Ta", "share": 75}, "added_cations_1e14_per_cm2": {"Gd": 1.81, "Ta": 5.44}, "method": "Learned potentials made this structure. NEP89 quenched the two films, and PET-MAD relaxed them, and then, with every mass set to 25 u, melted the middle of the stack at 5000 K, held it at 3200 K for 4.5 ps, cooled it to 1400 K in 9 ps and then to 100 K, and relaxed it. r²SCAN in VASP at 420 eV (PAW, Γ point, dipole correction) then relaxed it for up to 12 steps, towards 0.12 eV/Å. Atoms tagged 0 stayed where the potentials put them, and those tagged 2 moved as one body. A threshold shift is the vacuum step of a blank, which is the same stack with a layer of HfO₂, less this stack's. The learned potential is poor for open 4f shells, so it melted Y in place of Gd, and only the DFT relaxation tells the two apart. There Gd is trivalent, with its 4f electrons held in the core, so their levels are left out of the gap. Our DFT code has no PAW file of Eu, Gd or Yb with 4f in the core, so VASP calculated these cells. The undoped ones are our DFT code's.", "check_against_measurements": "This method missed its check: for six elements, differences between mean shifts were 0.32 V off, where 0.25 was allowed and predicting no change gives 0.44. That supports a large change's direction, and not its size. The other quantities are unchecked. Measured with Gd alone, in other stacks: about −0.35 V from a cap of unknown dose, though +0.11 V without the gate's silicon overlayer (Caraveo-Frescas et al., Applied Physics Letters, 2012).", "limits": "There is no silicon channel, gate metal or fixed charge, and the layer was put at the interface by hand. The potentials have no explicit long-range electrostatics. PET-MAD's energies favour large dipoles more than r²SCAN's do, so it probably exaggerates differences between layers. The slab's free faces can set its gap. The melt's height is fixed by an assumed volume for each oxide, which the added thickness mostly repeats.", "note": "This is one small glass. Its step scatters from glass to glass by 0.6 to 1.2 V, depending on the layer, so only the mean of many is a prediction. A state's shares are of its weight inside VASP's PAW spheres, and another division would give other shares.", "zero_of_the_shifts": "The blank only adds HfO₂ to HfO₂, which should shift nothing, yet its vacuum step lies 0.26 ± 0.05 V from that of the stack with no layer, for an unknown cause. So the zero of these shifts is unsure by about that much, and those from the blank were mostly more negative than the measured ones. This layer's mean shift is negative from the blank and positive from the stack with no layer, so the calculation doesn't show which way it moves a threshold.", "threshold_shift_of_all_cells_V": {"mean": -0.2, "standard_error": 0.069, "cells": 125, "mean_from_the_stack_with_no_layer": 0.067}, "r2SCAN": {"vacuum_step_hafnia_less_silica_eV": -1.289, "slab_gap_eV": 3.743, "highest_filled_state_shares": {"Si": 0.0, "O": 0.93, "Hf": 0.03, "Ta": 0.02, "Gd": 0.01}, "lowest_empty_state_shares": {"Si": 0.0, "O": 0.15, "Hf": 0.1, "Ta": 0.74, "Gd": 0.01}, "threshold_shift_V": -0.732, "largest_force_left_eV_per_angstrom": 0.529, "dopants": {"Gd": {"effective_coordination_number": 5.25, "oxygen_bond_angstrom": 2.276, "share_of_its_oxygens_on_Si": 0.1, "share_of_its_oxygens_on_Hf": 0.8}, "Ta": {"effective_coordination_number": 5.34, "oxygen_bond_angstrom": 1.969, "share_of_its_oxygens_on_Si": 0.23, "share_of_its_oxygens_on_Hf": 0.71}}, "Si_O_Si_bridges": 44, "oxygens_on_one_Si": 8, "O_O_bonds": 0}, "structure_from_the_learned_potentials": {"cell_angstrom": [10.5, 10.5, 29.0], "elements": "Si O O Si O O Si O O O O O O O O O O O Si Si O Si O O O O Si Si O O Si O O Si Si O Si O Si Si O O O O Si Si O O O O O O O Si Si O O O Si Si Si O O Si O O O Si O O O Si O Hf Hf O Hf O O O Hf O O Hf O O O O O O Hf Hf Hf O O O O Hf O Hf Hf O O Hf Hf O O Hf O Hf Hf O Hf O Hf O Hf O O O O O Hf O O Hf O O O Hf O O O O O O O O O O O Hf O Hf O O Ta O Ta O Gd O O O O O O Ta Ta O Ta O O O O O Ta Gd O O", "tags": "11011001011100100110111101100100010001010000011110010010001101101000101011122212211221222112121122221112122112222112111122112212112121122122111211111111111111111111111111", "positions_angstrom": [[5.199, 9.304, 10.689], [3.518, 6.606, 9.636], [6.627, 9.704, 5.193], [0.232, 2.835, 12.099], [5.089, 3.548, 16.836], [6.718, 4.893, 7.386], [4.509, 2.993, 8.1], [5.9, 2.871, 8.889], [7.6, 8.615, 7.484], [0.924, 1.416, 12.393], [5.032, 5.102, 11.293], [9.158, 9.506, 9.539], [5.556, 5.339, 5.049], [1.045, 4.351, 5.71], [4.028, 9.751, 9.652], [8.348, 3.036, 8.05], [1.243, 9.675, 5.324], [7.347, 4.514, 10.102], [0.154, 6.139, 10.13], [0.204, 8.68, 6.1], [4.976, 7.808, 11.29], [8.906, 9.525, 13.182], [2.606, 10.048, 12.844], [0.641, 7.599, 9.76], [4.457, 6.346, 7.169], [8.101, 0.43, 12.918], [4.119, 6.435, 11.138], [7.862, 9.688, 6.269], [9.864, 2.401, 6.013], [9.885, 5.15, 9.038], [4.021, 10.445, 8.209], [7.293, 3.114, 5.601], [2.915, 6.08, 5.076], [0.487, 3.948, 9.349], [3.371, 5.82, 8.232], [4.822, 3.277, 6.52], [7.117, 3.914, 8.63], [10.497, 9.557, 12.825], [1.555, 5.878, 5.966], [6.585, 4.648, 11.55], [3.652, 4.265, 8.649], [3.831, 10.454, 5.089], [1.917, 5.953, 7.547], [3.85, 1.557, 8.299], [6.113, 4.17, 6.048], [1.195, 10.361, 12.059], [6.552, 9.477, 9.824], [9.771, 6.31, 11.481], [5.178, 10.293, 11.949], [1.891, 1.73, 5.942], [5.171, 9.845, 7.228], [1.399, 5.06, 10.219], [8.015, 0.734, 6.758], [0.844, 2.901, 6.446], [8.28, 6.984, 11.469], [9.223, 9.119, 5.591], [2.683, 10.059, 7.374], [0.941, 3.118, 8.06], [0.221, 9.098, 9.338], [7.788, 8.718, 9.122], [2.395, 0.167, 5.887], [3.015, 6.318, 12.374], [8.215, 8.376, 12.276], [8.362, 2.306, 6.579], [1.063, 10.025, 10.425], [4.749, 7.971, 5.17], [0.517, 7.113, 5.708], [4.431, 6.442, 5.555], [7.907, 7.278, 9.889], [0.293, 8.938, 7.707], [0.183, 2.863, 10.478], [5.069, 9.499, 5.628], [9.64, 9.127, 18.551], [5.863, 1.88, 19.663], [2.984, 0.324, 17.599], [3.568, 9.119, 22.131], [4.686, 7.371, 22.42], [6.051, 0.368, 23.892], [10.12, 0.42, 20.315], [3.567, 5.624, 22.132], [4.683, 0.37, 22.417], [3.234, 4.823, 15.082], [9.23, 7.323, 16.719], [7.349, 9.113, 23.521], [3.568, 2.122, 22.13], [1.986, 6.171, 17.557], [8.819, 5.617, 22.132], [6.095, 2.114, 21.934], [8.493, 0.364, 23.943], [10.043, 7.412, 20.288], [8.806, 0.932, 18.773], [2.101, 9.118, 23.525], [0.851, 5.583, 19.873], [3.244, 3.872, 23.944], [4.38, 5.838, 18.241], [7.311, 7.356, 20.164], [8.493, 3.862, 23.942], [4.683, 3.872, 22.418], [8.498, 7.366, 23.949], [7.346, 2.113, 23.518], [0.002, 2.193, 16.327], [2.261, 4.24, 19.379], [9.205, 0.608, 16.888], [2.098, 2.12, 23.52], [0.8, 9.242, 19.794], [0.802, 3.87, 23.894], [8.82, 9.113, 22.131], [10.489, 5.614, 16.509], [9.449, 1.999, 14.678], [9.937, 7.365, 22.423], [9.933, 3.865, 22.419], [0.849, 9.108, 21.941], [7.348, 5.614, 23.521], [7.234, 0.174, 19.776], [5.981, 9.092, 19.686], [3.25, 7.372, 23.951], [1.303, 2.388, 19.726], [7.321, 5.553, 18.387], [3.884, 0.593, 15.636], [4.81, 0.24, 20.354], [6.097, 9.112, 21.937], [6.056, 7.366, 23.894], [3.131, 4.229, 17.302], [10.415, 3.873, 20.402], [6.052, 3.868, 23.892], [2.098, 5.62, 23.524], [1.82, 8.867, 17.849], [0.845, 2.114, 21.936], [5.21, 3.82, 20.188], [7.017, 4.535, 16.583], [6.096, 5.615, 21.936], [1.198, 3.904, 16.41], [0.846, 5.614, 21.938], [4.929, 1.175, 17.952], [9.065, 4.287, 16.287], [3.244, 0.371, 23.942], [8.818, 2.113, 22.128], [1.284, 0.609, 16.35], [0.807, 7.365, 23.899], [0.802, 0.37, 23.893], [2.028, 0.383, 19.493], [5.886, 5.699, 19.763], [4.718, 7.384, 20.193], [9.934, 0.364, 22.419], [1.203, 3.914, 12.912], [6.703, 3.367, 12.516], [4.385, 10.343, 13.692], [9.194, 3.082, 12.493], [7.877, 2.193, 13.607], [5.609, 1.299, 14.022], [6.918, 8.303, 15.758], [2.641, 2.326, 17.974], [7.29, 5.96, 12.206], [9.935, 5.768, 18.484], [0.846, 6.301, 14.706], [10.363, 2.294, 18.388], [7.109, 8.406, 17.99], [5.618, 1.532, 16.066], [2.114, 5.34, 13.758], [6.642, 6.132, 15.669], [8.633, 7.322, 18.738], [8.78, 9.1, 14.734], [4.327, 8.984, 18.187], [6.651, 0.084, 16.241], [7.043, 2.795, 15.334], [2.097, 7.429, 20.014], [3.234, 7.43, 18.523], [10.329, 9.346, 16.38], [7.439, 2.426, 18.565], [5.11, 8.864, 14.41]]}, "structure_after_r2SCAN": {"cell_angstrom": [10.5, 10.5, 29.0], "elements": "Si O O Si O O Si O O O O O O O O O O O Si Si O Si O O O O Si Si O O Si O O Si Si O Si O Si Si O O O O Si Si O O O O O O O Si Si O O O Si Si Si O O Si O O O Si O O O Si O Hf Hf O Hf O O O Hf O O Hf O O O O O O Hf Hf Hf O O O O Hf O Hf Hf O O Hf Hf O O Hf O Hf Hf O Hf O Hf O Hf O O O O O Hf O O Hf O O O Hf O O O O O O O O O O O Hf O Hf O O Ta O Ta O Gd O O O O O O Ta Ta O Ta O O O O O Ta Gd O O", "tags": "11011001011100100110111101100100010001010000011110010010001101101000101011122212211221222112121122221112122112222112111122112212112121122122111211111111111111111111111111", "positions_angstrom": [[5.151, 9.309, 10.673], [3.463, 6.645, 9.608], [6.627, 9.704, 5.193], [0.002, 2.861, 12.026], [4.687, 3.5, 16.496], [6.718, 4.893, 7.386], [4.509, 2.993, 8.1], [5.906, 2.86, 8.873], [7.6, 8.615, 7.484], [0.705, 1.446, 12.365], [4.925, 5.147, 11.256], [9.106, 9.468, 9.525], [5.556, 5.339, 5.049], [1.045, 4.351, 5.71], [3.979, 9.734, 9.636], [8.348, 3.036, 8.05], [1.243, 9.675, 5.324], [7.286, 4.522, 10.103], [0.116, 6.148, 10.064], [0.204, 8.68, 6.1], [4.888, 7.837, 11.308], [8.766, 9.526, 12.912], [2.506, 10.132, 12.723], [0.608, 7.627, 9.787], [4.457, 6.346, 7.169], [8.081, 0.464, 12.622], [4.016, 6.48, 11.124], [7.862, 9.688, 6.269], [9.864, 2.401, 6.013], [9.861, 5.183, 8.937], [4.021, 10.445, 8.209], [7.293, 3.114, 5.601], [2.915, 6.08, 5.076], [0.425, 3.957, 9.307], [3.371, 5.82, 8.232], [4.822, 3.277, 6.52], [7.117, 3.914, 8.63], [10.404, 9.53, 12.744], [1.555, 5.878, 5.966], [6.462, 4.654, 11.52], [3.652, 4.265, 8.649], [3.831, 10.454, 5.089], [1.917, 5.953, 7.547], [3.85, 1.557, 8.299], [6.113, 4.17, 6.048], [1.072, 10.416, 11.996], [6.502, 9.426, 9.801], [9.687, 6.252, 11.397], [5.152, 10.358, 11.88], [1.891, 1.73, 5.942], [5.171, 9.845, 7.228], [1.345, 5.056, 10.181], [8.015, 0.734, 6.758], [0.844, 2.901, 6.446], [8.194, 6.911, 11.337], [9.223, 9.119, 5.591], [2.683, 10.059, 7.374], [0.941, 3.118, 8.06], [0.177, 9.112, 9.322], [7.741, 8.68, 9.105], [2.395, 0.167, 5.887], [2.828, 6.375, 12.275], [8.13, 8.385, 11.975], [8.362, 2.306, 6.579], [0.988, 10.093, 10.369], [4.749, 7.971, 5.17], [0.517, 7.113, 5.708], [4.431, 6.442, 5.555], [7.836, 7.182, 9.754], [0.293, 8.938, 7.707], [0.054, 2.874, 10.407], [5.069, 9.499, 5.628], [9.229, 9.037, 18.13], [5.534, 1.829, 19.326], [2.69, 0.213, 17.253], [3.178, 9.072, 21.696], [4.296, 7.324, 21.985], [5.661, 0.321, 23.458], [9.7, 0.419, 19.791], [3.177, 5.578, 21.697], [4.293, 0.323, 21.983], [2.962, 4.947, 14.933], [8.809, 7.254, 16.375], [6.959, 9.066, 23.086], [3.178, 2.075, 21.695], [1.579, 6.049, 17.378], [8.429, 5.57, 21.697], [5.705, 2.067, 21.499], [8.103, 0.317, 23.508], [9.698, 7.356, 19.874], [8.334, 0.735, 18.044], [1.71, 9.071, 23.09], [0.53, 5.478, 19.431], [2.854, 3.825, 23.509], [3.987, 5.755, 17.926], [6.966, 7.291, 19.844], [8.103, 3.815, 23.507], [4.293, 3.826, 21.983], [8.108, 7.319, 23.514], [6.956, 2.066, 23.084], [0.108, 1.924, 16.005], [1.842, 3.995, 18.991], [9.278, 0.371, 16.349], [1.708, 2.073, 23.085], [0.36, 9.201, 19.373], [0.412, 3.823, 23.459], [8.43, 9.066, 21.696], [10.072, 5.556, 16.157], [9.308, 2.1, 14.503], [9.547, 7.318, 21.988], [9.543, 3.818, 21.984], [0.459, 9.062, 21.506], [6.958, 5.568, 23.086], [6.889, 0.161, 19.353], [5.647, 9.058, 19.321], [2.86, 7.325, 23.516], [0.722, 2.252, 19.302], [6.963, 5.481, 18.056], [3.85, 0.601, 15.438], [4.468, 0.196, 19.962], [5.706, 9.065, 21.502], [5.666, 7.319, 23.459], [2.744, 4.158, 16.938], [9.989, 3.814, 19.97], [5.662, 3.822, 23.457], [1.708, 5.574, 23.089], [1.461, 8.744, 17.55], [0.455, 2.067, 21.501], [4.88, 3.776, 19.79], [6.603, 4.578, 16.234], [5.706, 5.568, 21.501], [0.813, 3.935, 15.933], [0.456, 5.567, 21.503], [4.444, 1.245, 17.736], [8.539, 4.541, 15.762], [2.854, 0.324, 23.508], [8.428, 2.066, 21.693], [1.259, 0.262, 15.783], [0.416, 7.318, 23.464], [0.412, 0.323, 23.458], [1.638, 0.328, 19.074], [5.513, 5.656, 19.379], [4.361, 7.361, 19.801], [9.544, 0.317, 21.984], [0.935, 3.982, 12.819], [6.471, 3.347, 12.454], [4.276, 10.332, 13.595], [8.943, 3.128, 12.302], [7.714, 2.158, 13.469], [5.784, 1.026, 14.043], [6.668, 8.226, 15.466], [1.97, 2.188, 17.306], [7.205, 5.956, 12.169], [9.552, 5.659, 18.119], [0.588, 6.527, 14.539], [9.842, 2.218, 17.875], [6.662, 8.259, 17.684], [5.562, 1.523, 16.04], [1.819, 5.453, 13.618], [6.149, 6.153, 15.329], [8.269, 7.22, 18.392], [8.487, 9.026, 14.409], [3.969, 8.967, 17.844], [6.701, 0.15, 16.511], [6.811, 2.818, 15.143], [1.737, 7.349, 19.714], [2.878, 7.382, 18.238], [10.232, 9.039, 15.836], [6.892, 2.305, 17.877], [4.811, 8.756, 14.251]]}, "run_times": ["melt and quench of 2 cells with the learned potential PET-MAD, 64 runs (170 atoms): 2,797 to 6,468 s each on 4 vCPUs (AMD EPYC, Intel Xeon).", "r²SCAN relaxation in VASP, 127 runs (170 atoms): 1,144 to 11,300 s each on 16 vCPUs (AMD EPYC, Intel Xeon).", "HSE06 single point in VASP, 4 runs (170 atoms): 1,618 to 2,633 s each on 16 vCPUs (AMD EPYC)."]}